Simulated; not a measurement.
{"formula": "Rb3PaSn2S6", "space_group": "C2/m", "property": "band gap under pressure", "method": {"name": "r²SCAN+rVV10, from cells of slightly less and more volume with the shape and atoms relaxed, at 0 K", "program": "dft", "known_error": "In our tests of r²SCAN on nine mostly stiff crystals without moments, the gap's dE/d ln V was on average 1.0 eV from the measured one and its dE/dP 7 meV per GPa, though a soft crystal's error per GPa can be many times that."}, "notes": ["The slopes leave out spin–orbit coupling, which can change them.", "The remaining notes are on the crystal's structure and ground state.", "Few compounds of Pa have been made, so a missing competing phase is likelier than usual.", "The gap in r²SCAN+rVV10 is typically 20 to 30% too narrow, by our tests.", "With spin–orbit coupling a gap in r²SCAN+rVV10 is usually too narrow, so it needn't be nearer the real one than the gap without."], "values": {"gap_slope_with_pressure_meV_per_GPa": -38.0, "gap_slope_with_log_volume_eV": 1.58, "least_direct_gap_slope_with_log_volume_eV": 1.41, "hydrostatic_bulk_modulus_GPa": 41.5}, "structure": {"cell": {"a": 7.285, "b": 12.579, "c": 7.798, "beta": 107.92}, "sites": [["Rb", "2a", 0, 0, 0], ["Rb", "4g", 0, 0.3233, 0], ["Pa", "2d", 0, 0.5, 0.5], ["Sn", "4h", 0, 0.1654, 0.5], ["S", "4i", 0.2586, 0, 0.6979], ["S", "8j", 0.2186, 0.3456, 0.6937]], "relaxed_in": "r²SCAN+rVV10", "starting_structure": "a calculated one from the Alexandria database"}, "ground_state": {"method": "r²SCAN+rVV10", "program": "dft", "energy_above_hull_meV_per_atom": 0, "band_gap_eV": 1.3, "band_gap_with_spin_orbit_eV": 1.14, "magnetic_order": "none"}, "notes_on_the_results": {"notes": ["With 2% less and more volume (steps of 0.02 in ln V), and the shape and atoms relaxed, the pressure changes by +0.87 and −0.79 GPa, which is a bulk modulus of 41.5 GPa. Each 1% of volume changes a by 0.26%, b by 0.30% and c by 0.44%, and the angles too.", "The r²SCAN+rVV10 gap changes by −32 meV when squeezed and by +31 meV when stretched, so dE/d ln V is 1.58 eV and dE/dP is −38.0 meV per GPa.", "The least direct gap changes by −29 meV when squeezed and by +28 meV when stretched, so its dE/d ln V is 1.41 eV and its dE/dP is −34.0 meV per GPa."]}, "run_times": {"this_property": ["r²SCAN+rVV10 relaxation in a fixed cell, 7 runs (12 atoms, 5×5×5 k-mesh): from 10 s to 26 s (both of those: 5 steps) on 16 vCPUs, summing to 1.8 min.", "r²SCAN+rVV10 single point with band energies, 3 runs (12 atoms, 30 k-points, bands at 58 k-points): 8 to 46 s each on 16 vCPUs (Intel Xeon), summing to 65 s.", "Together these used 46 vCPU-minutes."]}}